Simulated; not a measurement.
{"formula": "NaAg2US4", "space_group": "I-4m2", "property": "band gap", "method": {"name": "HSE06, without phonons or spin–orbit coupling", "program": "dft", "known_error": "We have no test on such magnets, and in our tests on four magnetic dioxides of actinides HSE06 missed the measured gap by 0.3 eV on average."}, "notes": ["Whether the gap is direct is judged in the zone of the magnetic cell, which is twice as large as the crystal's primitive cell and folds its bands.", "HSE06 with spin–orbit coupling isn't set up here for magnets.", "Spin–orbit coupling, which is left out, splits a partly filled f shell, and may change this gap markedly.", "The remaining notes are on the crystal's structure and ground state.", "A partly filled 5f shell has several states in r²SCAN, and a calculation can end in one that is up to 0.1 eV per atom above the lowest, with another gap and another ranking of the magnetic orders.", "The ground state's moments on uranium are the spins alone, without the orbital moments that spin–orbit coupling brings. The real moments on uranium, and their order, may be quite different, or they may vanish.", "r²SCAN puts the filled 5f levels of uranium too high and the empty ones too low, which can close a gap.", "r²SCAN can give a metal moments that are too large, or that the real one lacks, and can choose the wrong order."], "caution": "The crystal's structure or ground state is in some doubt; see the notes after the results.", "values": {"band_gap_eV": 0.48, "gap_type": "direct", "least_direct_gap_eV": 0.48, "band_gap_with_spin_orbit_eV": null}, "structure": {"cell": {"a": 5.416, "c": 11.267}, "sites": [["Na", "2a", 0, 0, 0], ["Ag", "2b", 0, 0, 0.5], ["Ag", "2c", 0, 0.5, 0.25], ["U", "2d", 0, 0.5, 0.75], ["S", "4e", 0, 0, 0.2472], ["S", "4f", 0, 0.5, 0.5235]], "relaxed_in": "r²SCAN", "starting_structure": "a calculated one from the Alexandria database"}, "ground_state": {"method": "r²SCAN", "program": "dft", "energy_above_hull_meV_per_atom": 26, "band_gap_eV": 0.0, "band_gap_with_spin_orbit_eV": 0.0, "magnetic_order": "antiferromagnetic", "kind_of_order_is_decided_in_this_method": false}, "notes_on_the_results": {"notes": ["The remaining notes are on the crystal's structure and ground state.", "The magnetic order is undecided, since the lowest states are too close to rank with confidence.", "The ground state's bands, in r²SCAN, touch or overlap only slightly, and that functional can close a real gap.", "Spin–orbit coupling takes the ground state's density of states at the Fermi level from 0.08 to 0.13 per eV per atom."]}, "run_times": {"this_property": ["HSE06 single point with band energies, 2 runs (16 atoms, 75 k-points, bands at 5 k-points, spin-polarised): 9.9 to 13 min each on 16 vCPUs (Intel Xeon).", "HSE06 single point with band energies (16 atoms, 75 k-points, bands at 5 k-points, spin-polarised): 7.9 min on 32 vCPUs (Intel Xeon).", "PBEsol+U single point, 2 runs (16 atoms, 8 k-points, spin-polarised): 16 to 29 s each on 4 vCPUs (Intel Xeon).", "PBEsol+U search for the lowest filling of the orbitals (16 atoms, 8 k-points, spin-polarised, light settings): 96 s on 4 vCPUs (Intel Xeon).", "Together these used 11 vCPU-hours."]}}